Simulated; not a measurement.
{"formula": "SiSeBr", "space_group": "P2/m", "property": "refractive index and optical absorption", "method": {"name": "r²SCAN+rVV10 by independent particles, moved to HSE06's gap, without excitons, local fields, phonons or spin–orbit coupling", "program": "dft", "known_error": "In our tests on 54 crystals with direct gaps over 1.2 eV, it missed the refractive index measured below the gap by 3% on average, while Abbe numbers were about a quarter too high, and absorption near the edge was often only half the measured."}, "notes": ["Local fields would lower the index and the absorption most for light polarised perpendicular to its chains.", "The onsets share the error of HSE06's gap. In our tests on 150 semiconductors to which it gave 1 to 4 eV, HSE06 missed the measured gap by 0.3 eV on average, and was up to about 1 eV too narrow in ionic ones.", "Coordinates of k are in the reciprocal axes of the conventional cell.", "The remaining notes are on the crystal's structure and ground state.", "The gap in r²SCAN+rVV10 is typically 20 to 30% too narrow, by our tests."], "caution": "The crystal's structure or ground state is in some doubt; see the notes after the results.", "structure": {"cell": {"a": 6.745, "b": 3.543, "c": 7.561, "beta": 107.8}, "sites": [["Si", "2m", 0.0427, 0, 0.1615], ["Se", "2n", 0.2549, 0.5, 0.2883], ["Br", "2m", 0.2524, 0, 0.7693]], "relaxed_in": "r²SCAN+rVV10", "starting_structure": "a calculated one from the Alexandria database"}, "values": {"refractive_index_at_long_wavelengths": 2.19, "electronic_permittivity": 4.78, "refractive_index_at_589_nm": 2.29, "refractive_index_at_589_nm_by_polarisation": {"at 4° from c": 2.12, "nearly perpendicular to the bc plane": 2.31, "along b": 2.42}, "birefringence_at_long_wavelengths": 0.263, "birefringence_at_589_nm": 0.303, "abbe_number": 16, "onset_of_direct_absorption_at_1_per_μm_eV": 3.23, "onset_above_band_gap_eV": 0.45, "onset_of_direct_absorption_at_10_per_μm_eV": 4.05, "direct_absorption_at_589_nm_per_μm": 0, "efficiency_of_an_ideal_solar_cell_0.5_μm_thick_by_direct_absorption_percent": 3.2}, "ground_state": {"method": "r²SCAN+rVV10", "program": "dft", "energy_above_hull_meV_per_atom": 25, "magnetic_order": "none"}, "notes_on_the_results": {"notes": ["Every transition is moved up by 0.51 eV, which makes the least direct gap 2.91 eV, as in HSE06. The band gap in HSE06 is 2.78 eV, and without phonons nothing is absorbed between the two.", "The transition across r²SCAN+rVV10's least direct gap, at the zone-boundary point k = (0, 0, 0.5), is allowed: its Kane energy 2|p|²/m is 1.04 eV, as a mean over polarisations.", "Direct absorption that is under 1 per μm, but can still matter in a thick piece, begins at the least direct gap of 2.91 eV.", "Some polarisation reaches 1 per μm at 2.95 eV, and at 3.68 eV all of them do, a spread of 0.73 eV. The first polarisation lies nearly perpendicular to the ab plane and the last at 20° from a, 76° apart.", "Up to 10 eV, the mean ε₂, smoothed by 0.1 eV, has peaks of 7.2 at 6.1 eV and 7.0 at 8.1 eV.", "Sunlight (AM1.5G) offers 3.3 mA/cm² above the band gap of 2.78 eV, of which a film 500 nm thick on a mirror, with no reflection at its front, absorbs 1.4 by direct transitions. With only the radiative loss of a perfect absorber with that gap, a film's efficiency would be 3.2%.", "The remaining notes are on the crystal's structure and ground state.", "The crystal's relaxation began in space group P-1 with 6 atoms in the primitive cell, and ended within 0.03 Å of the higher symmetry of space group P2/m.", "Started from a learned potential's guess instead, DFT relaxes the crystal into another form, with space group P2/m and 28.33 Å³ per atom, which is 3 meV per atom lower."]}, "run_times": {"this_property": ["HSE06 single point with band energies (6 atoms, 63 k-points, bands at 5 k-points): 10 s on 16 vCPUs (Intel Xeon).", "r²SCAN+rVV10 single point with independent-particle optics (6 atoms, 112 k-points, 56-point k-mesh for the optics, 59 bands, k·p interpolation between the k-points): 54 s on 4 vCPUs (Intel Xeon).", "r²SCAN+rVV10 single point with independent-particle optics (6 atoms, 112 k-points, 1 k-point for the optics, 12 empty bands): 14 s on 4 vCPUs (Intel Xeon).", "Together these used 7.2 vCPU-minutes."]}}